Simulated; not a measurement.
{"fragment": "N2", "formula": "N2", "face": "θ-CuAl₂(001)", "about": "Part of a network of reactions for the thermal atomic layer deposition of CuAl2 on itself. The slab was cut from the crystal at rev-vdW-DF2's lattice (a = 6.044, c = 4.870 Å), and is 7.1 Å thick, with its lowest 55% of atoms held and Al outermost. In rev-vdW-DF2 it had the lowest surface energy of 29 endings of 9 low-index faces that aren't polar, each in its smallest cell, at chemical potentials midway between those of the film's equilibria with its two neighbouring solids. In rev-vdW-DF2's tests of this slab with Cl, CO and an adatom, a finer k-mesh than the energies' moved an energy of adsorption by up to 0.07 eV (5.8%), a wider cell (where the site was the same) by 0.02 eV (1.8%), and more held layers by 0.10 eV (8.0%), where the percentages are of those energies' mean size. The film is taken to be this form of the crystal, though it may grow in another, or be amorphous.", "method": "Plane-wave PAW DFT. rev-vdW-DF2 made the structures and vibrations, from starts that learned potentials proposed, and r²SCAN+rVV10, optB88-vdW and RPBE are single points on those structures. optB88-vdW is close kin to rev-vdW-DF2, so their agreement shows little, and RPBE has no dispersion, so it binds large fragments too weakly. A star marks what is adsorbed. Each fragment is alone in its cell on a clean face, where a film that grows is crowded and rough. Energies are electronic, with no zero-point energy unless they say so. The slab is Al64Cu24, with its lowest 48 atoms held, in a cell of 1.46 nm² by 25 Å, with a dipole correction. Its k-mesh is 3×3 for structures and 3×3 for energies, which are extrapolated from a Gaussian smearing of 0.2 eV. Each energy had a search for lower electronic states. rev-vdW-DF2's also tested for a magnet, and the other methods have spin only where it found one. Free molecules and solids were relaxed in rev-vdW-DF2 too, in cells and meshes of their own, and each method has one cutoff for them and the slab. Atoms count as bonded within 1.22 times the sum of their covalent radii plus 0.1 Å, and hollows of different stacking aren't told apart. Wavenumbers are with the slab held still, so by the reduced mass the stretch of a bond to one of its atoms is too low, by up to about half where that atom is much the lighter.", "search": "The learned potential PET-MAD relaxed 40 starts, which were made by docking it at random sites. It then tried 16 changes to the lowest. Another learned potential relaxed 48 more starts. DFT relaxed 6 of the proposed structures. Its state came from none of those searches' starts, but from a second search or a saddle's descent.", "known_errors": ["Against 9 binding energies of H, O and small molecules on Ru, Rh and Ir, derived from measurements, the mean absolute error was 0.33 eV (29% of the mean size) in rev-vdW-DF2, 0.49 (43%) in r²SCAN+rVV10, 0.33 (29%) in optB88-vdW and 0.29 (25%) in RPBE. In rev-vdW-DF2, all of them were too strong. RPBE's error is mostly that of NH₃ and two alkanes, which it binds too weakly or not at all. In rev-vdW-DF2, 7 differences between them of over 0.2 eV (0.61 on average) were 25% off, and 100% had the right sign. So rev-vdW-DF2 missed our pass mark (0.2 eV and 25%, with differences under 50% off and 85% right in sign). Trends between faces are barely tested. No measured case had a halogen, a precursor or a large ligand, or was on Mo or a compound.", "A random 75 early fragments were searched again, about three times as hard and from another seed. In rev-vdW-DF2 that found a state over 0.1 eV lower (3% of a mean formation energy) in 6 of them, by at most 0.8 eV. The larger ones among them had had about 50 to 65 starts on PET-MAD, where later ones have 112."], "adsorption_energy_eV": {"reaction": "N2(g) → N2*", "rev-vdW-DF2": -0.45, "r²SCAN+rVV10": -0.38, "optB88-vdW": -0.61, "RPBE": 0.28, "range": "0.89 eV, 207% of their mean size (0.23 eV without RPBE)", "signs": "differ, but only by RPBE's"}, "formation_energy_eV": {"reaction": "2 NH3(g) → N2* + 3 H2(g)", "rev-vdW-DF2": 1.24, "r²SCAN+rVV10": 1.61, "optB88-vdW": 0.93, "RPBE": 1.89, "range": "0.96 eV, 68% of their mean size (0.68 eV without RPBE)", "signs": "agree"}, "desorption": {"about": "Whole, by detailed balance with an ideal gas, assuming that every collision sticks with no barrier, on 15 sites a nm². It may react sooner. The adsorbate's atoms vibrate harmonically on a rigid slab, with imaginary modes and those under 50 cm⁻¹ raised to that, which understates the entropy of what is loosely bound.", "°C": [200, 300, 400], "rev-vdW-DF2_zero_point_change_on_adsorbing_eV": 0.04, "free_energy_of_adsorption_at_10_Pa_eV": {"rev-vdW-DF2": [0.75, 1.0, 1.25], "r²SCAN+rVV10": [0.82, 1.07, 1.32], "optB88-vdW": [0.59, 0.84, 1.09]}, "log10_rate_constant_per_s": {"rev-vdW-DF2": [12.2, 13.0, 13.5], "r²SCAN+rVV10": [12.9, 13.5, 14.0], "optB88-vdW": [10.4, 11.5, 12.2], "range": [2.5, 2.0, 1.8]}, "unbound_at_this_structure_or_too_weakly_bound_for_a_rate_in": ["RPBE"]}, "in_rev-vdW-DF2": {"bonded": "N to 2 Al (×2)", "bonds_to_the_slab_Å": {"N1–Al(s)": [1.87, 1.94], "N2–Al(s)": [1.87, 1.94]}, "own_bonds_Å": {"N1–N2": 1.38}, "bader_charge_e": -2.58, "bader_charges_e": {"N1": -1.29, "N2": -1.29}, "work_function_eV": {"clean": 4.06, "with_it": 4.18}, "largest_move_of_a_slab_atom_Å": 0.81, "wavenumbers_cm-1": "247 312 413 522 619 899", "poses_and_their_eV_above_it_on_the_structures_mesh": [["N to 2 Al (×2)", 0.0], ["N to 2 Al and 1 Cu (×2)", 0.21], ["no bond to the slab", 0.31], ["N to 1 Al", 0.36]], "structure_Å": "N1 0.00 0.00 1.16; N2 -0.08 1.38 1.16; Al(s) -1.45 -0.81 0.30; Al(s) 1.50 -0.94 0.36; Al(s) -1.57 2.32 0.36; Al(s) 1.38 2.19 0.30"}, "notes_on_the_results": {"doubts": ["It moves an atom of the slab by 0.81 Å, so it doesn't simply lie on the face as that was cut."]}, "run_times": ["a search for a fragment's poses with the learned potential PET-MAD (90 atoms): 204 s on 16 vCPUs (AMD EPYC).", "relaxations with a learned potential, and not DFT (90 atoms): 5 s on one shared H100.", "rev-vdW-DF2 relaxation of a slab, 7 runs (88 to 90 atoms): 45 to 354 s each on 16 vCPUs (AMD EPYC).", "rev-vdW-DF2 single point on a slab, with a search for lower electronic states, 3 runs (88 to 90 atoms): 29 to 309 s each on 16 vCPUs (AMD EPYC).", "r²SCAN+rVV10 single point on a slab, with a search for lower electronic states, 2 runs (88 to 90 atoms): 112 to 179 s each on 16 vCPUs (AMD EPYC).", "optB88-vdW single point on a slab, with a search for lower electronic states, 2 runs (88 to 90 atoms): 32 to 45 s each on 16 vCPUs (AMD EPYC).", "RPBE single point on a slab, with a search for lower electronic states, 2 runs (88 to 90 atoms): 34 to 43 s each on 16 vCPUs (AMD EPYC).", "rev-vdW-DF2 force constants of an adsorbate by finite differences in the DFT code (90 atoms): 346 s on 16 vCPUs (AMD EPYC)."]}